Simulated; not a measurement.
{"reaction": "InHF2 → InF2 + H", "what": "Loss of H from difluorohydridoindium as a radical, in the gas", "about": "Each species is calculated as one uncharged molecule in vacuum, in its lowest form found, whatever its form in a real solid, liquid or vapour. Molecules are chosen to fill series, and some have never been made.", "series": ["Loss of H from MHF2 as a radical, in the gas", "Loss of X from InF2X as a radical, in the gas", "Loss of H from InHZ2 as a radical, in the gas", "Loss of H from InHₙF₃₋ₙ as a radical, in the gas"], "method": {"program": "The DFT code, in Gaussian basis sets, with all electrons and scalar relativity (X2C).", "structures": "Shapes, conformers and spins were searched with the learned potential OrbMol-v2. The lowest few of each spin were then relaxed in PBE0-D3(BJ), which also gave the harmonic vibrations. That used x2c-TZVPPall on C and H, and the energies' basis on other atoms.", "energies": "Single points on those structures, each with a search for lower electronic states, in x2c-TZVPPall (quadruple zeta from K on) with added diffuse functions, and with no counterpoise correction. Open shells are unrestricted, and so is a singlet where that lowers it. Each species has the spin that is lowest in ωB97M-V, which is the main method. ωB97M(2) is a double hybrid.", "CCSD(T)": "On restricted Hartree–Fock orbitals, in x2c-TZVPPall, plus MP2's change on going to x2c-QZVPPall with added diffuse functions. Hf to Hg instead have cc-pwCVTZ-PP and cc-pwCVQZ-PP, with core potentials. The valence is correlated, with any shells just under it, and the rest is frozen. It isn't extrapolated to a complete basis.", "thermal_terms": "An ideal gas at 1 bar, of rigid rotors with PBE0-D3(BJ)'s unscaled harmonic vibrations. The entropy of modes under about 100 cm⁻¹ is damped by Grimme's formula. Only one conformer counts, so entropies and free energies of floppy molecules are rough. All the methods share these terms, and the spin–orbit shift.", "charges_and_bond_orders": "Intrinsic charges and spin populations come from the DFT code's own form of intrinsic atomic orbitals, and bond orders are Wiberg–Mayer indices in similar orbitals.", "spin_orbit_coupling": "Its shift is that of self-consistent two-component PBE0, in a triple-zeta basis with spin–orbit core potentials on heavy atoms. A light degenerate radical has its first-order lowering instead, and a free F, Cl or Br atom has its hydride's shift plus that lowering (an atom's from the DFT code's built-in PBE atom)."}, "check_against_measurements": "This reaction counts as unchecked, as the check had too few cases like it. On 36 measured main-group bond enthalpies (nearly all to H, halogens or alkyls, and none of them to Ga or In), ωB97M-V is off by a mean of 10 kJ/mol (3.1%), and passes the marks that were set beforehand.", "check_of_the_search": "Of 139 random reactions that were searched again, with 2.5 times the effort and other random starts, 0 of 263 species and 2 of 32 saddles came out over 4 kJ/mol lower. The largest fall in a barrier was 41 kJ/mol (13%). The reaction enthalpies moved by a mean of 0.1 kJ/mol (0.04%). That leaves out 1 whose repeat hadn't ended.", "products_less_reactants": {"enthalpy_at_298_K_kJ_per_mol": {"ωB97M-V": 291.6, "PBE0-D3(BJ)": 275.0, "r²SCAN-D4": 276.0, "ωB97M(2)": 287.6, "CCSD(T)": 291.2}, "agreement": "The 5 values agree on its sign. They span 17 kJ/mol, or 6% of ωB97M-V's.", "its_parts_kJ_per_mol": {"ωB97M-V electronic energy": 303.6, "spin–orbit shift": 0.2, "PBE0-D3(BJ) zero-point energy": -17.1, "heating to 298 K": 4.8}, "PBE0-D3(BJ)_entropy_at_298_K_J_per_mol_K": 114, "ωB97M-V_Gibbs_energy_at_1_bar_kJ_per_mol": {"298 K": 258, "500 K": 235, "700 K": 211}, "D3(BJ)_dispersion's_part_of_PBE0's_value_kJ_per_mol": 0.9}, "the_broken_bond_in_PBE0-D3(BJ)": {"ligand": "H", "distances_Å": {"In–H": 1.682}, "bond_order": 0.91, "relaxed_force_constant_N_per_m": 217, "ligand's_intrinsic_charge_e": -0.16, "ligand's_Bader_charge_e": -0.24, "electronic_energy_to_part_the_unrelaxed_fragments_kJ_per_mol": 290, "their_relaxation_afterwards_kJ_per_mol": {"the rest": -4, "the ligand": 0}}, "ceilings_on_the_rate": {"method": "A rough ceiling, as no path was searched: the equilibrium constant, times the rate at which the two products would rejoin if every collision of hard spheres 5 Å across did so, and at most kT/h. A barrier to rejoining, a change of spin or the need to line up makes the real rate lower, perhaps by powers of ten. It's the forward rate alone, in the high-pressure limit, so a small molecule at a reactor's pressure can be far slower, and a surface far faster. The rates aren't checked against measurements, and an error of 10 kJ/mol changes one 8-fold at 300 °C. The methods share their entropies, whose error can be tenfold too, and isn't in the spread.", "200 °C": {"log10_of_the_rate_per_s": {"ωB97M-V": -15.7, "PBE0-D3(BJ)": -13.8, "r²SCAN-D4": -13.9, "ωB97M(2)": -15.2, "CCSD(T)": -15.6}, "spread_across_methods_in_powers_of_ten": 1.8, "in_ωB97M-V": {"set_by": "the products' parting", "ΔH_kJ_per_mol": 293, "log10_of_the_prefactor_of_exp(−ΔH/RT)_per_s": 16.7}}, "300 °C": {"log10_of_the_rate_per_s": {"ωB97M-V": -10.1, "PBE0-D3(BJ)": -8.5, "r²SCAN-D4": -8.6, "ωB97M(2)": -9.7, "CCSD(T)": -10.0}, "spread_across_methods_in_powers_of_ten": 1.5, "in_ωB97M-V": {"set_by": "the products' parting", "ΔH_kJ_per_mol": 293, "log10_of_the_prefactor_of_exp(−ΔH/RT)_per_s": 16.7}}, "400 °C": {"log10_of_the_rate_per_s": {"ωB97M-V": -6.1, "PBE0-D3(BJ)": -4.8, "r²SCAN-D4": -4.9, "ωB97M(2)": -5.8, "CCSD(T)": -6.1}, "spread_across_methods_in_powers_of_ten": 1.3, "in_ωB97M-V": {"set_by": "the products' parting", "ΔH_kJ_per_mol": 294, "log10_of_the_prefactor_of_exp(−ΔH/RT)_per_s": 16.7}}}, "species": [{"species": "InHF2", "name": "difluorohydridoindium", "formula": "HF2In", "spin": "singlet", "starts_relaxed": {"by the learned potential": 16, "by DFT, until clearly higher": 3}, "in_PBE0-D3(BJ)": {"bonds_to_the_centre": [{"ligand": "H", "count": 1, "distances_Å": {"In–H": 1.682}, "bond_order": 0.91, "relaxed_force_constant_N_per_m": 217, "ligand's_intrinsic_charge_e": -0.16}, {"ligand": "F", "count": 2, "distances_Å": {"In–F": 1.935}, "bond_order": 0.65, "relaxed_force_constant_N_per_m": 343, "ligand's_intrinsic_charge_e": -0.61}], "angles_degrees": {"F–In–F": [107], "F–In–H": [127]}, "centre's_charge_e": {"intrinsic": 1.37, "Bader": 1.69}, "dipole_moment_D": 3.57, "highest_filled_level_eV": -9.99, "orbital_gap_eV": 8.09, "zero_point_energy_kJ_per_mol": 24.5, "entropy_at_298_K_J_per_mol_K": 292, "strongest_harmonic_infrared_bands_[cm⁻¹,km/mol]": [[152, 26], [399, 182], [609, 122], [1933, 44]], "atoms_Å": "In 0.000 0.000 0.000; H 0.276 0.973 -1.345; F 1.241 -0.358 1.441; F -1.619 -0.978 0.407"}}, {"species": "InF2", "name": "indium difluoride", "formula": "F2In", "spin": "doublet", "⟨S²⟩_in_ωB97M-V": 0.754, "starts_relaxed": {"by the learned potential": 8, "by DFT, until clearly higher": 3}, "in_PBE0-D3(BJ)": {"bonds_to_the_centre": [{"ligand": "F", "count": 2, "distances_Å": {"In–F": 1.957}, "bond_order": 0.69, "relaxed_force_constant_N_per_m": 303, "ligand's_intrinsic_charge_e": -0.58}], "angles_degrees": {"F–In–F": [117]}, "centre's_charge_e": {"intrinsic": 1.17, "Bader": 1.41}, "centre's_intrinsic_spin_population": 0.76, "dipole_moment_D": 3.26, "highest_filled_level_eV": -7.68, "orbital_gap_eV": 3.01, "zero_point_energy_kJ_per_mol": 7.5, "entropy_at_298_K_J_per_mol_K": 291, "strongest_harmonic_infrared_bands_[cm⁻¹,km/mol]": [[125, 21], [554, 42], [571, 115]], "atoms_Å": "In 0.000 0.000 0.000; F 0.959 0.403 -1.657; F 0.882 -1.214 1.255"}}, {"species": "H", "name": "hydrogen atom", "formula": "H", "smiles": "[H]", "spin": "doublet", "⟨S²⟩_in_ωB97M-V": 0.75}], "run_times": ["search over shapes, conformers and spins, with the learned potential OrbMol-v2, 2 runs (3 to 4 atoms): 11 to 17 s each on 4 vCPUs (AMD EPYC).", "PBE0-D3(BJ) relaxations and vibrations, in the DFT code, 3 runs (1 to 4 atoms): 4 to 123 s each on 4 vCPUs (AMD EPYC, Intel Xeon).", "single points in four functionals, with PBE0's charges and bond orders, in the DFT code, 3 runs (1 to 4 atoms): 7 to 38 s each on 4 vCPUs (AMD EPYC, Intel Xeon).", "PBE0 single points without and with spin–orbit coupling, in the DFT code, 3 runs (1 to 4 atoms): 3 to 17 s each on 4 vCPUs (AMD EPYC).", "CCSD(T) in a triple-zeta basis, and MP2 in a quadruple-zeta one, in the DFT code (4 atoms): 12 s on 8 vCPUs (AMD EPYC).", "CCSD(T) in a triple-zeta basis, and MP2 in a quadruple-zeta one, in the DFT code, 2 runs (1 to 3 atoms): 2 to 14 s each on 4 vCPUs (AMD EPYC).", "PBE0-D3(BJ) single points of the two unrelaxed fragments, in the DFT code (3 atoms): 10 s on 4 vCPUs (AMD EPYC)."]}